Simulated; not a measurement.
{"formula": "Sc3SiC", "space_group": "Cmcm", "property": "electric field gradients and quadrupole couplings", "method": {"name": "r²SCAN", "program": "dft", "known_error": "In our tests on 74 crystals, none a known magnet or with a U, 83 quadrupole couplings lay typically 10% from the measured ones, but small ones can be far off, and in four salts with nearly degenerate d orbitals Fe's Mössbauer splittings were mostly 1.6 to 3 times too large."}, "notes": ["The gradients are for atoms at rest. Vzz is the tensor's principal value of largest size. A coupling is the size of eQVzz/h, for the isotope's tabulated quadrupole moment Q (Stone, IAEA, INDC(NDS)-0833, 2021). A site's number counts its element's sites in the structure's order.", "The gradients are those of the magnetic state, whose order, uneven filling of the orbitals or slight distortion can give a site a gradient or an asymmetry that the structure's symmetry forbids. Where it makes a site's atoms differ, the largest is given. An NQR line leaves out the hyperfine field of that order, which would split it.", "The remaining notes are on the crystal's structure and ground state.", "r²SCAN can give a metal moments that are too large, or that the real one lacks, and can choose the wrong order."], "caution": "Some of these results are doubtful; see the notes after them.", "values": {"sites": {"Sc1": {"Vzz_1e21_V_per_m2": -7.56, "asymmetry": 0.29, "Vzz_axis": "along c", "isotope": "45Sc", "quadrupole_coupling_size_MHz": 40.2, "highest_NQR_line_MHz": 8.55}, "Sc2": {"Vzz_1e21_V_per_m2": 4.12, "asymmetry": 0.23, "Vzz_axis": "at 85° to its shortest bond (to C)", "isotope": "45Sc", "quadrupole_coupling_size_MHz": 21.9, "highest_NQR_line_MHz": 4.67}, "Si": {"Vzz_1e21_V_per_m2": 4.33, "asymmetry": 0.22}, "C": {"Vzz_1e21_V_per_m2": 0.25, "asymmetry": 0.08}}}, "structure": {"cell": {"a": 3.385, "b": 11.569, "c": 8.847}, "sites": [["Sc", "4c", 0, 0.0508, 0.25], ["Sc", "8f", 0, 0.3725, 0.0464], ["Si", "4c", 0, 0.7469, 0.25], ["C", "4a", 0, 0, 0]], "relaxed_in": "r²SCAN", "starting_structure": "a calculated one from the Alexandria database"}, "ground_state": {"method": "r²SCAN", "program": "dft", "energy_above_hull_meV_per_atom": 51, "magnetic_order": "ferromagnetic", "kind_of_order_is_decided_in_this_method": false}, "notes_on_the_results": {"notes": ["At Si and C, a coarser mesh of k-points may change the gradient by up to a quarter, or by 0.04 × 10²¹ V/m² where it is small.", "The remaining notes are on the crystal's structure and ground state.", "The crystal lies 51 meV per atom above another structure of this formula, one built by analogy with a form of Sc₃SnC, in space group Pm-3m.", "The magnetic order is undecided, since a rougher run with opposed spins, which are slight within the atomic spheres, ended near or below parallel spins and wasn't followed up."]}, "run_times": {"this_property": ["r²SCAN single point with electric field gradients, 2 runs (10 atoms, spin-polarised): 34 s (1,176 k-points) and 77 s (2,304 k-points) on 16 vCPUs."]}}